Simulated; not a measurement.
{"material": "amorphous La₀.₆Y₀.₄O₀.₉₁N₀.₃₉ on GaN", "family": "amorphous insulators on GaN and silicon carbide", "design": {"channel": "GaN", "host": "La", "guest": "Y", "share": 0.4, "nitrogen": 0.3}, "what": "one periodic stack of amorphous La₀.₆Y₀.₄O₀.₉₁N₀.₃₉ and GaN(0001), with two interfaces", "formula": "Ga120La26Y17H18N139O45", "method": "Quenched from the melt with the learned potential PET-MAD, and partly relaxed in r²SCAN with the channel's inner planes held. The barriers use this stack's line-up, HSE06 edges for the channel, and dielectric-dependent PBE0 edges for the vibrating glass. The channel is two mirrored halves, whose backs are capped with hydrogen and face each other across a gap.", "check_against_measurements": {"summary": "Barriers for holes were compared with 18 photoemission values from three groups, mostly of simple oxides on GaN. A change of insulator within one group's values was 0.63 eV off, against 1.03 eV for predicting no change, but among the metal oxides alone it was hardly better than predicting no change. Barriers for electrons failed the same check (1.6 eV off, no better than no change), and oxynitrides, the interface's own dipole and the other properties are unchecked.", "properties": {"barrier for holes": {"bar": "missed, with an error in a change of 0.63 eV, where 0.5 was allowed and predicting no change gives 1.03", "least_change_taken_as_resolved": "0.65 eV"}}, "failed": {"barrier for electrons": "an error in a change of 1.63 eV, against a bar of 0.50 and 1.60 for predicting no change"}}, "known_limit": "Against 12 measured cases on GaN and SiC, ten of this method's conduction edges were within about 0.8 eV, as often high as low. MgO's was about 3 eV too low, and that of an oxide of Al and Ti 1.5 eV too high. So a change in the barrier for electrons between insulators was no better than predicting none.", "caveats": ["By our own rule, a cell is partly crystallised if its cations' strongest Bragg peak is over half a perfect crystal's. Glassy ones have 0.15 to 0.4 of it, and some lie between.", "The hybrid's gaps of these glasses can miss those of real films by about 2 eV either way. Silica's is 9.9 eV against a measured 8.9 (Afanas'ev and Stesmans, 2000), and MgO's barriers on GaN are 2.3 eV for holes and 0.1 for electrons, against a measured 1.2 and 2.8 (Supardan and colleagues, 2019)."], "against_photoemission": "This very pair wasn't compared. In the check's La₂O₃ on GaN, the barrier for holes is 0.97 eV below one group's measured value. Nitrogen moves the valence edge, and this design may miss by another amount.", "quench_ps": 13.8, "partly_crystallised": false, "strongest_bragg_peak_of_the_cations": 0.34, "barriers_ev": {"electrons": 0.327, "holes": -0.383}, "r2scan_gap_at_one_k_point_ev": 1.383, "largest_force_left_ev_angstrom": 0.073, "structure_from_learned_potential": {"lattice_angstrom": [[9.567, 5.524, 0.0], [-9.567, 5.524, 0.0], [0.0, 0.0, 48.631]], "sites_fractional": [["Ga", 0.0052, 0.5026, 0.5796], ["Ga", 0.1716, 0.8311, 0.5754], ["Ga", 0.0001, 0.0021, 0.568], ["Ga", 0.1672, 0.3401, 0.5765], ["Ga", 0.3499, 0.6758, 0.5787], ["Ga", 0.3251, 0.1608, 0.5788], ["Ga", 0.4932, 0.4954, 0.5825], ["Ga", 0.6573, 0.8314, 0.5707], ["Ga", 0.5058, 0.0107, 0.5736], ["Ga", 0.668, 0.3399, 0.578], ["Ga", 0.8319, 0.6729, 0.5796], ["Ga", 0.8333, 0.1709, 0.5775], ["N", 0.1739, 0.6648, 0.5644], ["N", 0.3326, 0.0025, 0.563], ["N", 0.1657, 0.1713, 0.5632], ["N", 0.3371, 0.5028, 0.5643], ["N", 0.5012, 0.8428, 0.5607], ["N", 0.4949, 0.3318, 0.5659], ["N", 0.661, 0.664, 0.5649], ["N", 0.8299, 0.9996, 0.5637], ["N", 0.6738, 0.1777, 0.5628], ["N", 0.8375, 0.5087, 0.5654], ["N", 0.002, 0.8347, 0.5637], ["N", 0.9986, 0.3345, 0.5639], ["Ga", 0.1676, 0.6648, 0.5242], ["Ga", 0.333, 0.0008, 0.5232], ["Ga", 0.17, 0.1703, 0.5225], ["Ga", 0.3352, 0.5013, 0.5243], ["Ga", 0.4978, 0.8335, 0.5215], ["Ga", 0.4996, 0.3336, 0.5249], ["Ga", 0.6653, 0.6635, 0.5238], ["Ga", 0.8316, 0.0012, 0.5219], ["Ga", 0.668, 0.1692, 0.5232], ["Ga", 0.8344, 0.5006, 0.5247], ["Ga", 1.0, 0.8304, 0.5227], ["Ga", 0.0, 0.3344, 0.5239], ["N", 0.0, 0.5, 0.5104], ["N", 0.1667, 0.8333, 0.5104], ["N", 0.0, 0.0, 0.5104], ["N", 0.1667, 0.3333, 0.5104], ["N", 0.3333, 0.6667, 0.5104], ["N", 0.3333, 0.1667, 0.5104], ["N", 0.5, 0.5, 0.5104], ["N", 0.6667, 0.8333, 0.5104], ["N", 0.5, 0.0, 0.5104], ["N", 0.6667, 0.3333, 0.5104], ["N", 0.8333, 0.6667, 0.5104], ["N", 0.8333, 0.1667, 0.5104], ["Ga", 0.0, 0.5, 0.4701], ["Ga", 0.1667, 0.8333, 0.4701], ["Ga", 0.0, 0.0, 0.4701], ["Ga", 0.1667, 0.3333, 0.4701], ["Ga", 0.3333, 0.6667, 0.4701], ["Ga", 0.3333, 0.1667, 0.4701], ["Ga", 0.5, 0.5, 0.4701], ["Ga", 0.6667, 0.8333, 0.4701], ["Ga", 0.5, 0.0, 0.4701], ["Ga", 0.6667, 0.3333, 0.4701], ["Ga", 0.8333, 0.6667, 0.4701], ["Ga", 0.8333, 0.1667, 0.4701], ["N", 0.1667, 0.6667, 0.457], ["N", 0.3333, 1.0, 0.457], ["N", 0.1667, 0.1667, 0.457], ["N", 0.3333, 0.5, 0.457], ["N", 0.5, 0.8333, 0.457], ["N", 0.5, 0.3333, 0.457], ["N", 0.6667, 0.6667, 0.457], ["N", 0.8333, 1.0, 0.457], ["N", 0.6667, 0.1667, 0.457], ["N", 0.8333, 0.5, 0.457], ["N", 0.0, 0.8333, 0.457], ["N", 1.0, 0.3333, 0.457], ["Ga", 0.1667, 0.6667, 0.4167], ["Ga", 0.3333, 1.0, 0.4167], ["Ga", 0.1667, 0.1667, 0.4167], ["Ga", 0.3333, 0.5, 0.4167], ["Ga", 0.5, 0.8333, 0.4167], ["Ga", 0.5, 0.3333, 0.4167], ["Ga", 0.6667, 0.6667, 0.4167], ["Ga", 0.8333, 1.0, 0.4167], ["Ga", 0.6667, 0.1667, 0.4167], ["Ga", 0.8333, 0.5, 0.4167], ["Ga", 0.0, 0.8333, 0.4167], ["Ga", 1.0, 0.3333, 0.4167], ["N", 0.0, 0.5, 0.4036], ["N", 0.1667, 0.8333, 0.4036], ["N", 0.0, 0.0, 0.4036], ["N", 0.1667, 0.3333, 0.4036], ["N", 0.3333, 0.6667, 0.4036], ["N", 0.3333, 0.1667, 0.4036], ["N", 0.5, 0.5, 0.4036], ["N", 0.6667, 0.8333, 0.4036], ["N", 0.5, 0.0, 0.4036], ["N", 0.6667, 0.3333, 0.4036], ["N", 0.8333, 0.6667, 0.4036], ["N", 0.8333, 0.1667, 0.4036], ["Ga", 0.0, 0.5, 0.3633], ["Ga", 0.1667, 0.8333, 0.3633], ["Ga", 0.0, 0.0, 0.3633], ["Ga", 0.1667, 0.3333, 0.3633], ["Ga", 0.3333, 0.6667, 0.3633], ["Ga", 0.3333, 0.1667, 0.3633], ["Ga", 0.5, 0.5, 0.3633], ["Ga", 0.6667, 0.8333, 0.3633], ["Ga", 0.5, 0.0, 0.3633], ["Ga", 0.6667, 0.3333, 0.3633], ["Ga", 0.8333, 0.6667, 0.3633], ["Ga", 0.8333, 0.1667, 0.3633], ["N", 0.1667, 0.6667, 0.3502], ["N", 0.3333, 1.0, 0.3502], ["N", 0.1667, 0.1667, 0.3502], ["N", 0.3333, 0.5, 0.3502], ["N", 0.5, 0.8333, 0.3502], ["N", 0.5, 0.3333, 0.3502], ["N", 0.6667, 0.6667, 0.3502], ["N", 0.8333, 1.0, 0.3502], ["N", 0.6667, 0.1667, 0.3502], ["N", 0.8333, 0.5, 0.3502], ["N", 0.0, 0.8333, 0.3502], ["N", 1.0, 0.3333, 0.3502], ["H", 0.3333, 1.0, 0.3292], ["H", 0.1667, 0.1667, 0.3292], ["H", 0.3333, 0.5, 0.3292], ["H", 0.5, 0.8333, 0.3292], ["H", 0.6667, 0.6667, 0.3292], ["H", 0.6667, 0.1667, 0.3292], ["H", 0.8333, 0.5, 0.3292], ["H", 0.0, 0.8333, 0.3292], ["H", 1.0, 0.3333, 0.3292], ["Ga", 0.9984, 0.4965, 0.9949], ["Ga", 0.1802, 0.8374, 0.9993], ["Ga", 0.0084, 0.029, 0.0032], ["Ga", 0.148, 0.3107, 0.9978], ["Ga", 0.3356, 0.6601, 0.9991], ["Ga", 0.3377, 0.1674, 0.0016], ["Ga", 0.5068, 0.5033, 0.9993], ["Ga", 0.6679, 0.8541, 0.0032], ["Ga", 0.5234, 0.9958, 0.0023], ["Ga", 0.6665, 0.3295, 0.0005], ["Ga", 0.8386, 0.6844, 0.9977], ["Ga", 0.8196, 0.1488, 0.9976], ["N", 0.1664, 0.6631, 0.011], ["N", 0.3488, 0.0023, 0.012], ["N", 0.1804, 0.1729, 0.0167], ["N", 0.3268, 0.4872, 0.0101], ["N", 0.4904, 0.8206, 0.0165], ["N", 0.5039, 0.337, 0.0131], ["N", 0.669, 0.6781, 0.0118], ["N", 0.8386, 0.0037, 0.0167], ["N", 0.6722, 0.172, 0.0154], ["N", 0.8347, 0.5091, 0.0098], ["N", 0.0118, 0.8489, 0.0105], ["N", 0.9906, 0.3284, 0.0112], ["Ga", 0.1664, 0.6652, 0.0523], ["Ga", 0.3357, 0.0003, 0.0532], ["Ga", 0.1687, 0.1683, 0.0553], ["Ga", 0.3317, 0.4973, 0.0521], ["Ga", 0.4979, 0.8313, 0.0553], ["Ga", 0.5007, 0.3339, 0.0534], ["Ga", 0.6671, 0.6681, 0.053], ["Ga", 0.8341, 0.0013, 0.0554], ["Ga", 0.6683, 0.1678, 0.0544], ["Ga", 0.8345, 0.5013, 0.0519], ["Ga", 0.0017, 0.8355, 0.0526], ["Ga", 0.9981, 0.3326, 0.0519], ["N", 0.0, 0.5, 0.0666], ["N", 0.1667, 0.8333, 0.0666], ["N", 0.0, 0.0, 0.0666], ["N", 0.1667, 0.3333, 0.0666], ["N", 0.3333, 0.6667, 0.0666], ["N", 0.3333, 0.1667, 0.0666], ["N", 0.5, 0.5, 0.0666], ["N", 0.6667, 0.8333, 0.0666], ["N", 0.5, 0.0, 0.0666], ["N", 0.6667, 0.3333, 0.0666], ["N", 0.8333, 0.6667, 0.0666], ["N", 0.8333, 0.1667, 0.0666], ["Ga", 0.0, 0.5, 0.1068], ["Ga", 0.1667, 0.8333, 0.1068], ["Ga", 0.0, 0.0, 0.1068], ["Ga", 0.1667, 0.3333, 0.1068], ["Ga", 0.3333, 0.6667, 0.1068], ["Ga", 0.3333, 0.1667, 0.1068], ["Ga", 0.5, 0.5, 0.1068], ["Ga", 0.6667, 0.8333, 0.1068], ["Ga", 0.5, 0.0, 0.1068], ["Ga", 0.6667, 0.3333, 0.1068], ["Ga", 0.8333, 0.6667, 0.1068], ["Ga", 0.8333, 0.1667, 0.1068], ["N", 0.1667, 0.6667, 0.12], ["N", 0.3333, 1.0, 0.12], ["N", 0.1667, 0.1667, 0.12], ["N", 0.3333, 0.5, 0.12], ["N", 0.5, 0.8333, 0.12], ["N", 0.5, 0.3333, 0.12], ["N", 0.6667, 0.6667, 0.12], ["N", 0.8333, 1.0, 0.12], ["N", 0.6667, 0.1667, 0.12], ["N", 0.8333, 0.5, 0.12], ["N", 0.0, 0.8333, 0.12], ["N", 1.0, 0.3333, 0.12], ["Ga", 0.1667, 0.6667, 0.1602], ["Ga", 0.3333, 1.0, 0.1602], ["Ga", 0.1667, 0.1667, 0.1602], ["Ga", 0.3333, 0.5, 0.1602], ["Ga", 0.5, 0.8333, 0.1602], ["Ga", 0.5, 0.3333, 0.1602], ["Ga", 0.6667, 0.6667, 0.1602], ["Ga", 0.8333, 1.0, 0.1602], ["Ga", 0.6667, 0.1667, 0.1602], ["Ga", 0.8333, 0.5, 0.1602], ["Ga", 0.0, 0.8333, 0.1602], ["Ga", 1.0, 0.3333, 0.1602], ["N", 0.0, 0.5, 0.1734], ["N", 0.1667, 0.8333, 0.1734], ["N", 0.0, 0.0, 0.1734], ["N", 0.1667, 0.3333, 0.1734], ["N", 0.3333, 0.6667, 0.1734], ["N", 0.3333, 0.1667, 0.1734], ["N", 0.5, 0.5, 0.1734], ["N", 0.6667, 0.8333, 0.1734], ["N", 0.5, 0.0, 0.1734], ["N", 0.6667, 0.3333, 0.1734], ["N", 0.8333, 0.6667, 0.1734], ["N", 0.8333, 0.1667, 0.1734], ["Ga", 0.0, 0.5, 0.2136], ["Ga", 0.1667, 0.8333, 0.2136], ["Ga", 0.0, 0.0, 0.2136], ["Ga", 0.1667, 0.3333, 0.2136], ["Ga", 0.3333, 0.6667, 0.2136], ["Ga", 0.3333, 0.1667, 0.2136], ["Ga", 0.5, 0.5, 0.2136], ["Ga", 0.6667, 0.8333, 0.2136], ["Ga", 0.5, 0.0, 0.2136], ["Ga", 0.6667, 0.3333, 0.2136], ["Ga", 0.8333, 0.6667, 0.2136], ["Ga", 0.8333, 0.1667, 0.2136], ["N", 0.1667, 0.6667, 0.2268], ["N", 0.3333, 1.0, 0.2268], ["N", 0.1667, 0.1667, 0.2268], ["N", 0.3333, 0.5, 0.2268], ["N", 0.5, 0.8333, 0.2268], ["N", 0.5, 0.3333, 0.2268], ["N", 0.6667, 0.6667, 0.2268], ["N", 0.8333, 1.0, 0.2268], ["N", 0.6667, 0.1667, 0.2268], ["N", 0.8333, 0.5, 0.2268], ["N", 0.0, 0.8333, 0.2268], ["N", 1.0, 0.3333, 0.2268], ["H", 0.3333, 1.0, 0.2478], ["H", 0.1667, 0.1667, 0.2478], ["H", 0.3333, 0.5, 0.2478], ["H", 0.5, 0.8333, 0.2478], ["H", 0.6667, 0.6667, 0.2478], ["H", 0.6667, 0.1667, 0.2478], ["H", 0.8333, 0.5, 0.2478], ["H", 0.0, 0.8333, 0.2478], ["H", 1.0, 0.3333, 0.2478], ["O", 0.5449, 0.5172, 0.9609], ["Y", 0.1261, 0.9525, 0.703], ["La", 0.9286, 0.4985, 0.8668], ["O", 0.6144, 0.8715, 0.7264], ["N", 0.1793, 0.6696, 0.7963], ["O", 0.4747, 0.2555, 0.7863], ["Y", 0.487, 0.6385, 0.7395], ["O", 0.1121, 0.5182, 0.8988], ["La", 0.0609, 0.9535, 0.9491], ["N", 0.1548, 0.979, 0.7847], ["O", 0.7476, 0.0943, 0.6752], ["O", 0.1852, 0.2956, 0.9024], ["N", 0.4642, 0.2481, 0.9073], ["Y", 0.6424, 0.7087, 0.6346], ["O", 0.2672, 0.8689, 0.7194], ["O", 0.2732, 0.5315, 0.7248], ["O", 0.0513, 0.3944, 0.6798], ["Y", 0.6684, 0.1727, 0.6396], ["N", 0.5788, 0.4926, 0.7411], ["N", 0.3648, 0.3941, 0.8394], ["N", 0.0448, 0.1628, 0.9677], ["O", 0.047, 0.74, 0.8501], ["O", 0.3752, 0.6731, 0.9611], ["Y", 0.466, 0.2614, 0.7405], ["La", 0.2096, 0.68, 0.9345], ["O", 0.2428, 0.1714, 0.7259], ["N", 0.9375, 0.8743, 0.7263], ["N", 0.9366, 0.1676, 0.7285], ["O", 0.6601, 0.0178, 0.8502], ["O", 0.743, 0.378, 0.6702], ["La", 0.8064, 0.6411, 0.7103], ["O", 0.3738, 0.7049, 0.8492], ["Y", 0.2569, 0.4774, 0.8731], ["La", 0.4669, 0.0828, 0.9437], ["Y", 0.1735, 0.3216, 0.7086], ["O", 0.3154, 0.1512, 0.9629], ["O", 0.6876, 0.724, 0.8481], ["Y", 0.8632, 0.5352, 0.6387], ["N", 0.8329, 0.71, 0.6177], ["La", 0.2863, 0.8746, 0.7685], ["Y", 0.032, 0.068, 0.7587], ["O", 0.8448, 0.728, 0.9595], ["O", 0.2728, 0.1283, 0.6157], ["O", 0.672, 0.3472, 0.6162], ["Y", 0.2647, 0.1766, 0.8116], ["N", 0.0603, 0.048, 0.842], ["La", 0.5957, 0.5051, 0.7928], ["Y", 0.2582, 0.8089, 0.8351], ["La", 0.7812, 0.4911, 0.9382], ["O", 0.8356, 0.6035, 0.7927], ["Y", 0.2613, 0.4943, 0.8074], ["Y", 0.5776, 0.1664, 0.8137], ["O", 0.8285, 0.1464, 0.6152], ["O", 0.6412, 0.284, 0.9631], ["La", 0.1449, 0.6344, 0.6982], ["O", 0.1669, 0.3486, 0.6142], ["N", 0.0208, 0.7426, 0.6738], ["N", 0.6593, 0.9867, 0.9735], ["N", 0.509, 0.9679, 0.7906], ["La", 0.9418, 0.1649, 0.8262], ["O", 0.5215, 0.0283, 0.6106], ["O", 0.1037, 0.9532, 0.9054], ["O", 0.0837, 0.4122, 0.8406], ["O", 0.285, 0.3532, 0.6688], ["O", 0.1713, 0.8196, 0.6131], ["La", 0.5967, 0.8285, 0.8125], ["O", 0.5924, 0.1634, 0.7277], ["La", 0.9524, 0.4994, 0.7785], ["Y", 0.3048, 0.5248, 0.64], ["O", 0.3768, 0.0649, 0.8419], ["La", 0.9843, 0.2999, 0.929], ["La", 0.0067, 0.2201, 0.6464], ["O", 0.4793, 0.9324, 0.906], ["La", 0.9596, 0.838, 0.8107], ["N", 0.8053, 0.5846, 0.893], ["La", 0.8284, 0.3002, 0.7058], ["La", 0.6053, 0.1589, 0.8808], ["La", 0.7211, 0.0701, 0.7611], ["La", 0.3576, 0.3465, 0.9366], ["O", 0.7083, 0.7424, 0.6776], ["N", 0.4359, 0.7212, 0.6145], ["O", 0.937, 0.5242, 0.7298], ["Y", 0.821, 0.958, 0.6998], ["O", 0.4619, 0.5967, 0.8999], ["O", 0.7943, 0.2598, 0.7937], ["O", 0.7408, 0.8623, 0.9062], ["O", 0.6773, 0.3433, 0.8483], ["Y", 0.5602, 0.821, 0.8794], ["La", 0.4925, 0.9549, 0.6989], ["La", 0.8949, 0.8195, 0.8789], ["O", 0.4564, 0.0611, 0.662], ["O", 0.0244, 0.0421, 0.6719], ["La", 0.0416, 0.8949, 0.6362], ["O", 0.3426, 0.731, 0.6701], ["N", 0.4882, 0.4925, 0.6223], ["La", 0.2439, 0.1326, 0.8763], ["N", 0.84, 0.9797, 0.7909], ["N", 0.0028, 0.4921, 0.9554], ["O", 0.2062, 0.8601, 0.9603], ["O", 0.0034, 0.4918, 0.6174], ["La", 0.4303, 0.2861, 0.6452], ["Y", 0.3594, 0.8612, 0.6337], ["La", 0.6145, 0.7469, 0.9437], ["O", 0.1436, 0.2672, 0.7915], ["O", 0.8113, 0.307, 0.904], ["N", 0.4731, 0.6227, 0.785], ["La", 0.5791, 0.4867, 0.8691]]}, "structure_after_r2scan": {"lattice_angstrom": [[9.567, 5.524, 0.0], [-9.567, 5.524, 0.0], [0.0, 0.0, 48.631]], "sites_fractional": [["Ga", 0.002, 0.4974, 0.5789], ["Ga", 0.173, 0.8279, 0.5751], ["Ga", 0.9939, 0.9954, 0.5691], ["Ga", 0.1645, 0.3355, 0.5762], ["Ga", 0.3499, 0.6706, 0.5767], ["Ga", 0.3211, 0.156, 0.5785], ["Ga", 0.4956, 0.4901, 0.5823], ["Ga", 0.6363, 0.817, 0.5777], ["Ga", 0.5038, 0.007, 0.5732], ["Ga", 0.666, 0.3326, 0.5783], ["Ga", 0.8301, 0.6672, 0.5793], ["Ga", 0.8317, 0.1643, 0.5776], ["N", 0.1723, 0.6596, 0.5641], ["N", 0.3315, 0.0001, 0.5627], ["N", 0.1609, 0.1655, 0.5633], ["N", 0.3364, 0.4969, 0.5642], ["N", 0.4966, 0.8396, 0.5599], ["N", 0.4932, 0.3252, 0.5658], ["N", 0.6593, 0.6609, 0.5654], ["N", 0.8206, 0.9882, 0.5652], ["N", 0.6731, 0.1731, 0.5628], ["N", 0.8341, 0.5023, 0.5651], ["N", 0.0023, 0.8309, 0.564], ["N", 0.9965, 0.3297, 0.5636], ["Ga", 0.1677, 0.6643, 0.524], ["Ga", 0.3333, 0.0007, 0.5231], ["Ga", 0.1686, 0.169, 0.5228], ["Ga", 0.3352, 0.5002, 0.5242], ["Ga", 0.4994, 0.8337, 0.5216], ["Ga", 0.4995, 0.3331, 0.5251], ["Ga", 0.6649, 0.665, 0.5248], ["Ga", 0.8285, 0.9984, 0.5234], ["Ga", 0.6682, 0.1689, 0.5233], ["Ga", 0.8335, 0.4999, 0.5247], ["Ga", 0.9998, 0.8303, 0.523], ["Ga", 0.9994, 0.3335, 0.5239], ["N", 0.0, 0.5, 0.5104], ["N", 0.1667, 0.8333, 0.5104], ["N", 0.0, 0.0, 0.5104], ["N", 0.1667, 0.3333, 0.5104], ["N", 0.3333, 0.6667, 0.5104], ["N", 0.3333, 0.1667, 0.5104], ["N", 0.5, 0.5, 0.5104], ["N", 0.6667, 0.8333, 0.5104], ["N", 0.5, 0.0, 0.5104], ["N", 0.6667, 0.3333, 0.5104], ["N", 0.8333, 0.6667, 0.5104], ["N", 0.8333, 0.1667, 0.5104], ["Ga", 0.0, 0.5, 0.4701], ["Ga", 0.1667, 0.8333, 0.4701], ["Ga", 0.0, 0.0, 0.4701], ["Ga", 0.1667, 0.3333, 0.4701], ["Ga", 0.3333, 0.6667, 0.4701], ["Ga", 0.3333, 0.1667, 0.4701], ["Ga", 0.5, 0.5, 0.4701], ["Ga", 0.6667, 0.8333, 0.4701], ["Ga", 0.5, 0.0, 0.4701], ["Ga", 0.6667, 0.3333, 0.4701], ["Ga", 0.8333, 0.6667, 0.4701], ["Ga", 0.8333, 0.1667, 0.4701], ["N", 0.1667, 0.6667, 0.457], ["N", 0.3333, 1.0, 0.457], ["N", 0.1667, 0.1667, 0.457], ["N", 0.3333, 0.5, 0.457], ["N", 0.5, 0.8333, 0.457], ["N", 0.5, 0.3333, 0.457], ["N", 0.6667, 0.6667, 0.457], ["N", 0.8333, 1.0, 0.457], ["N", 0.6667, 0.1667, 0.457], ["N", 0.8333, 0.5, 0.457], ["N", 0.0, 0.8333, 0.457], ["N", 1.0, 0.3333, 0.457], ["Ga", 0.1667, 0.6667, 0.4167], ["Ga", 0.3333, 1.0, 0.4167], ["Ga", 0.1667, 0.1667, 0.4167], ["Ga", 0.3333, 0.5, 0.4167], ["Ga", 0.5, 0.8333, 0.4167], ["Ga", 0.5, 0.3333, 0.4167], ["Ga", 0.6667, 0.6667, 0.4167], ["Ga", 0.8333, 1.0, 0.4167], ["Ga", 0.6667, 0.1667, 0.4167], ["Ga", 0.8333, 0.5, 0.4167], ["Ga", 0.0, 0.8333, 0.4167], ["Ga", 1.0, 0.3333, 0.4167], ["N", 0.0, 0.5, 0.4036], ["N", 0.1667, 0.8333, 0.4036], ["N", 0.0, 0.0, 0.4036], ["N", 0.1667, 0.3333, 0.4036], ["N", 0.3333, 0.6667, 0.4036], ["N", 0.3333, 0.1667, 0.4036], ["N", 0.5, 0.5, 0.4036], ["N", 0.6667, 0.8333, 0.4036], ["N", 0.5, 0.0, 0.4036], ["N", 0.6667, 0.3333, 0.4036], ["N", 0.8333, 0.6667, 0.4036], ["N", 0.8333, 0.1667, 0.4036], ["Ga", 0.0, 0.5, 0.3633], ["Ga", 0.1667, 0.8333, 0.3633], ["Ga", 0.0, 0.0, 0.3633], ["Ga", 0.1667, 0.3333, 0.3633], ["Ga", 0.3333, 0.6667, 0.3633], ["Ga", 0.3333, 0.1667, 0.3633], ["Ga", 0.5, 0.5, 0.3633], ["Ga", 0.6667, 0.8333, 0.3633], ["Ga", 0.5, 0.0, 0.3633], ["Ga", 0.6667, 0.3333, 0.3633], ["Ga", 0.8333, 0.6667, 0.3633], ["Ga", 0.8333, 0.1667, 0.3633], ["N", 0.1667, 0.6667, 0.3502], ["N", 0.3333, 1.0, 0.3502], ["N", 0.1667, 0.1667, 0.3502], ["N", 0.3333, 0.5, 0.3502], ["N", 0.5, 0.8333, 0.3502], ["N", 0.5, 0.3333, 0.3502], ["N", 0.6667, 0.6667, 0.3502], ["N", 0.8333, 1.0, 0.3502], ["N", 0.6667, 0.1667, 0.3502], ["N", 0.8333, 0.5, 0.3502], ["N", 0.0, 0.8333, 0.3502], ["N", 1.0, 0.3333, 0.3502], ["H", 0.3333, 1.0, 0.3292], ["H", 0.1667, 0.1667, 0.3292], ["H", 0.3333, 0.5, 0.3292], ["H", 0.5, 0.8333, 0.3292], ["H", 0.6667, 0.6667, 0.3292], ["H", 0.6667, 0.1667, 0.3292], ["H", 0.8333, 0.5, 0.3292], ["H", 0.0, 0.8333, 0.3292], ["H", 1.0, 0.3333, 0.3292], ["Ga", 0.9958, 0.4961, 0.9947], ["Ga", 0.1796, 0.8384, 0.9993], ["Ga", 0.0041, 0.0244, 0.004], ["Ga", 0.1452, 0.3108, 0.9989], ["Ga", 0.328, 0.6582, 0.999], ["Ga", 0.3358, 0.1687, 0.0016], ["Ga", 0.5055, 0.5052, 0.9984], ["Ga", 0.6661, 0.849, 0.0034], ["Ga", 0.5259, 0.9953, 0.0019], ["Ga", 0.6641, 0.3271, 0.0008], ["Ga", 0.8397, 0.6835, 0.9986], ["Ga", 0.83, 0.1475, 0.996], ["N", 0.1629, 0.6639, 0.0115], ["N", 0.3502, 0.0042, 0.0117], ["N", 0.1776, 0.1715, 0.0166], ["N", 0.3261, 0.4884, 0.0103], ["N", 0.488, 0.8178, 0.0162], ["N", 0.5023, 0.3379, 0.013], ["N", 0.6692, 0.6763, 0.0121], ["N", 0.834, 0.9999, 0.0172], ["N", 0.6764, 0.1711, 0.0145], ["N", 0.832, 0.5069, 0.0102], ["N", 0.0121, 0.8491, 0.0113], ["N", 0.9919, 0.3322, 0.0121], ["Ga", 0.1656, 0.6651, 0.0522], ["Ga", 0.3361, 0.0006, 0.0528], ["Ga", 0.1685, 0.1684, 0.0553], ["Ga", 0.3316, 0.4975, 0.0519], ["Ga", 0.4975, 0.831, 0.055], ["Ga", 0.5005, 0.3344, 0.0532], ["Ga", 0.667, 0.6678, 0.0529], ["Ga", 0.8333, 0.0012, 0.0556], ["Ga", 0.6692, 0.1679, 0.0537], ["Ga", 0.8343, 0.501, 0.0518], ["Ga", 0.0019, 0.8356, 0.0527], ["Ga", 0.9979, 0.3333, 0.052], ["N", 0.0, 0.5, 0.0666], ["N", 0.1667, 0.8333, 0.0666], ["N", 0.0, 0.0, 0.0666], ["N", 0.1667, 0.3333, 0.0666], ["N", 0.3333, 0.6667, 0.0666], ["N", 0.3333, 0.1667, 0.0666], ["N", 0.5, 0.5, 0.0666], ["N", 0.6667, 0.8333, 0.0666], ["N", 0.5, 0.0, 0.0666], ["N", 0.6667, 0.3333, 0.0666], ["N", 0.8333, 0.6667, 0.0666], ["N", 0.8333, 0.1667, 0.0666], ["Ga", 0.0, 0.5, 0.1068], ["Ga", 0.1667, 0.8333, 0.1068], ["Ga", 0.0, 0.0, 0.1068], ["Ga", 0.1667, 0.3333, 0.1068], ["Ga", 0.3333, 0.6667, 0.1068], ["Ga", 0.3333, 0.1667, 0.1068], ["Ga", 0.5, 0.5, 0.1068], ["Ga", 0.6667, 0.8333, 0.1068], ["Ga", 0.5, 0.0, 0.1068], ["Ga", 0.6667, 0.3333, 0.1068], ["Ga", 0.8333, 0.6667, 0.1068], ["Ga", 0.8333, 0.1667, 0.1068], ["N", 0.1667, 0.6667, 0.12], ["N", 0.3333, 1.0, 0.12], ["N", 0.1667, 0.1667, 0.12], ["N", 0.3333, 0.5, 0.12], ["N", 0.5, 0.8333, 0.12], ["N", 0.5, 0.3333, 0.12], ["N", 0.6667, 0.6667, 0.12], ["N", 0.8333, 1.0, 0.12], ["N", 0.6667, 0.1667, 0.12], ["N", 0.8333, 0.5, 0.12], ["N", 0.0, 0.8333, 0.12], ["N", 1.0, 0.3333, 0.12], ["Ga", 0.1667, 0.6667, 0.1602], ["Ga", 0.3333, 1.0, 0.1602], ["Ga", 0.1667, 0.1667, 0.1602], ["Ga", 0.3333, 0.5, 0.1602], ["Ga", 0.5, 0.8333, 0.1602], ["Ga", 0.5, 0.3333, 0.1602], ["Ga", 0.6667, 0.6667, 0.1602], ["Ga", 0.8333, 1.0, 0.1602], ["Ga", 0.6667, 0.1667, 0.1602], ["Ga", 0.8333, 0.5, 0.1602], ["Ga", 0.0, 0.8333, 0.1602], ["Ga", 1.0, 0.3333, 0.1602], ["N", 0.0, 0.5, 0.1734], ["N", 0.1667, 0.8333, 0.1734], ["N", 0.0, 0.0, 0.1734], ["N", 0.1667, 0.3333, 0.1734], ["N", 0.3333, 0.6667, 0.1734], ["N", 0.3333, 0.1667, 0.1734], ["N", 0.5, 0.5, 0.1734], ["N", 0.6667, 0.8333, 0.1734], ["N", 0.5, 0.0, 0.1734], ["N", 0.6667, 0.3333, 0.1734], ["N", 0.8333, 0.6667, 0.1734], ["N", 0.8333, 0.1667, 0.1734], ["Ga", 0.0, 0.5, 0.2136], ["Ga", 0.1667, 0.8333, 0.2136], ["Ga", 0.0, 0.0, 0.2136], ["Ga", 0.1667, 0.3333, 0.2136], ["Ga", 0.3333, 0.6667, 0.2136], ["Ga", 0.3333, 0.1667, 0.2136], ["Ga", 0.5, 0.5, 0.2136], ["Ga", 0.6667, 0.8333, 0.2136], ["Ga", 0.5, 0.0, 0.2136], ["Ga", 0.6667, 0.3333, 0.2136], ["Ga", 0.8333, 0.6667, 0.2136], ["Ga", 0.8333, 0.1667, 0.2136], ["N", 0.1667, 0.6667, 0.2268], ["N", 0.3333, 1.0, 0.2268], ["N", 0.1667, 0.1667, 0.2268], ["N", 0.3333, 0.5, 0.2268], ["N", 0.5, 0.8333, 0.2268], ["N", 0.5, 0.3333, 0.2268], ["N", 0.6667, 0.6667, 0.2268], ["N", 0.8333, 1.0, 0.2268], ["N", 0.6667, 0.1667, 0.2268], ["N", 0.8333, 0.5, 0.2268], ["N", 0.0, 0.8333, 0.2268], ["N", 1.0, 0.3333, 0.2268], ["H", 0.3333, 1.0, 0.2478], ["H", 0.1667, 0.1667, 0.2478], ["H", 0.3333, 0.5, 0.2478], ["H", 0.5, 0.8333, 0.2478], ["H", 0.6667, 0.6667, 0.2478], ["H", 0.6667, 0.1667, 0.2478], ["H", 0.8333, 0.5, 0.2478], ["H", 0.0, 0.8333, 0.2478], ["H", 1.0, 0.3333, 0.2478], ["O", 0.5386, 0.5287, 0.9604], ["Y", 0.1239, 0.9154, 0.7031], ["La", 0.9131, 0.4453, 0.8664], ["O", 0.6074, 0.8292, 0.7255], ["N", 0.1663, 0.6232, 0.7955], ["O", 0.4639, 0.2084, 0.7865], ["Y", 0.4792, 0.5942, 0.7386], ["O", 0.1064, 0.4886, 0.8989], ["La", 0.0532, 0.9478, 0.9479], ["N", 0.144, 0.9321, 0.7843], ["O", 0.7373, 0.054, 0.6747], ["O", 0.1672, 0.2516, 0.9044], ["N", 0.4504, 0.2125, 0.9069], ["Y", 0.6506, 0.6898, 0.6355], ["O", 0.2624, 0.8281, 0.7178], ["O", 0.2676, 0.4919, 0.723], ["O", 0.0412, 0.3519, 0.6799], ["Y", 0.6717, 0.1535, 0.6403], ["N", 0.5698, 0.4455, 0.7403], ["N", 0.3436, 0.3369, 0.8406], ["N", 0.0141, 0.1535, 0.9712], ["O", 0.0344, 0.6892, 0.8498], ["O", 0.3468, 0.6682, 0.9607], ["Y", 0.456, 0.2138, 0.7408], ["La", 0.188, 0.6749, 0.9313], ["O", 0.2373, 0.1322, 0.7253], ["N", 0.9341, 0.836, 0.7258], ["N", 0.9312, 0.1281, 0.7281], ["O", 0.621, 0.9587, 0.8488], ["O", 0.7428, 0.3469, 0.6702], ["La", 0.8026, 0.6019, 0.7118], ["O", 0.3524, 0.6434, 0.847], ["Y", 0.2363, 0.4258, 0.8723], ["La", 0.4518, 0.081, 0.9448], ["Y", 0.1652, 0.2793, 0.7083], ["O", 0.3032, 0.1534, 0.9633], ["O", 0.6682, 0.6776, 0.8484], ["Y", 0.857, 0.514, 0.6393], ["N", 0.8371, 0.6959, 0.6177], ["La", 0.2745, 0.8256, 0.7678], ["Y", 0.0226, 0.0235, 0.7587], ["O", 0.8595, 0.7266, 0.9607], ["O", 0.2683, 0.1204, 0.6153], ["O", 0.6688, 0.3282, 0.6164], ["Y", 0.2543, 0.1272, 0.8114], ["N", 0.0463, 0.9989, 0.8423], ["La", 0.586, 0.4567, 0.7916], ["Y", 0.2432, 0.758, 0.8348], ["La", 0.774, 0.4973, 0.9402], ["O", 0.8248, 0.556, 0.7925], ["Y", 0.2533, 0.4493, 0.8077], ["Y", 0.5635, 0.1101, 0.8148], ["O", 0.8362, 0.1453, 0.6153], ["O", 0.6286, 0.2831, 0.9633], ["La", 0.1415, 0.5962, 0.6966], ["O", 0.1682, 0.3478, 0.6138], ["N", 0.0171, 0.7082, 0.6734], ["N", 0.6548, 0.9782, 0.973], ["N", 0.4978, 0.9197, 0.7893], ["La", 0.9338, 0.1202, 0.8252], ["O", 0.5249, 0.0179, 0.6101], ["O", 0.0912, 0.9011, 0.9061], ["O", 0.0669, 0.3669, 0.8398], ["O", 0.2813, 0.3279, 0.667], ["O", 0.1904, 0.8162, 0.6123], ["La", 0.584, 0.7812, 0.8103], ["O", 0.5854, 0.1209, 0.7272], ["La", 0.9442, 0.4525, 0.7791], ["Y", 0.3206, 0.5066, 0.6398], ["O", 0.3544, 0.0096, 0.8411], ["La", 0.9816, 0.2856, 0.93], ["La", 0.0161, 0.1956, 0.6455], ["O", 0.4708, 0.858, 0.9085], ["La", 0.9511, 0.7921, 0.8104], ["N", 0.7927, 0.5389, 0.8931], ["La", 0.8241, 0.2618, 0.7061], ["La", 0.5958, 0.0953, 0.8824], ["La", 0.7117, 0.0288, 0.7608], ["La", 0.368, 0.35, 0.9331], ["O", 0.7064, 0.7049, 0.6782], ["N", 0.4786, 0.7257, 0.6104], ["O", 0.9373, 0.4882, 0.729], ["Y", 0.819, 0.9225, 0.6998], ["O", 0.4421, 0.5332, 0.8967], ["O", 0.7812, 0.2117, 0.7942], ["O", 0.725, 0.82, 0.9045], ["O", 0.6611, 0.2797, 0.85], ["Y", 0.5436, 0.7514, 0.876], ["La", 0.4904, 0.9178, 0.6984], ["La", 0.8795, 0.771, 0.8789], ["O", 0.4517, 0.0308, 0.6617], ["O", 0.0253, 0.0139, 0.6723], ["La", 0.0473, 0.8677, 0.6374], ["O", 0.3423, 0.6937, 0.6664], ["N", 0.494, 0.4745, 0.6223], ["La", 0.2269, 0.0858, 0.876], ["N", 0.83, 0.9356, 0.7902], ["N", 0.9915, 0.4888, 0.9552], ["O", 0.2031, 0.8604, 0.9607], ["O", 0.002, 0.4915, 0.6163], ["La", 0.4323, 0.2626, 0.6452], ["Y", 0.3716, 0.8439, 0.6327], ["La", 0.5821, 0.7707, 0.9422], ["O", 0.1329, 0.2211, 0.7917], ["O", 0.8128, 0.2398, 0.8989], ["N", 0.461, 0.5723, 0.7839], ["La", 0.5643, 0.4257, 0.868]]}, "definitions": "The barrier for holes is the channel's valence edge less the insulator's, and that for electrons is the insulator's conduction edge less the channel's. By our own rule, the glass's valence edge passes over one filled level for every 20 anions, which in oxides usually puts it 0.2 to 0.7 eV under the highest, and with nitrogen can put it further. Its conduction edge passes over up to as many empty levels that are spread over fewer than ten atoms.", "run_times": ["r²SCAN and HSE06 on the channel's crystal (4 atoms): 11 s on 16 vCPUs (Intel Xeon).", "melt, quench and vibrations of the glass with PET-MAD, 6 runs (92 atoms): 1,525 to 1,939 s each on 4 vCPUs (AMD EPYC).", "r²SCAN relaxation of the glass in the DFT code, 6 runs (92 atoms): 209 to 1,640 s each on 16 vCPUs (AMD EPYC, Intel Xeon).", "levels of the glass in the DFT code, once with HSE06 and twice with dielectric-dependent PBE0, 6 runs (92 atoms): 271 to 1,135 s each on 16 vCPUs (AMD EPYC, Intel Xeon).", "melt and quench of the insulator on the channel with PET-MAD, 10 runs (275 atoms): 902 to 1,723 s each on 16 vCPUs (AMD EPYC).", "r²SCAN relaxation of the stack in the DFT code, 10 runs (365 atoms): 651 to 1,930 s each on 16 vCPUs (AMD EPYC, Intel Xeon)."]}